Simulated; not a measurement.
{"formula": "LaY3Ag4", "space_group": "P4/mmm", "property": "plasma frequency and Fermi velocity", "method": {"name": "r²SCAN", "program": "The DFT code and BoltzTraP2 26.3.1", "known_error": "In our tests on 28 metals, its plasma frequencies missed the measured ones by 13% in the median and were mostly too high, most of all in the magnets Fe and FeSn, at 1.7 and 2.6 times the measured."}, "notes": ["BoltzTraP2 interpolated the bands from 655 irreducible k-points. The sums over the Fermi surface are at 300 K, without spin–orbit coupling. The plasma frequency is Drude's, unscreened. All electrons are taken to have one mean free path λ, which isn't calculated. Correlations that make electrons heavier are left out."], "caution": "The crystal's structure or ground state is in some doubt; see the notes after the results.", "values": {"plasma_frequency_eV": 4.24, "rms_fermi_velocity_1e5_m_per_s": 5.26, "resistivity_times_mean_free_path_1e-16_ohm_m2": 15.2, "lowest_plasma_frequency_eV": 4.2, "highest_plasma_frequency_eV": 4.32, "resistivity_times_mean_free_path_along_best_axis_1e-16_ohm_m2": 15.1, "resistivity_times_mean_free_path_along_worst_axis_1e-16_ohm_m2": 15.2}, "structure": {"cell": {"a": 5.198, "c": 7.351}, "sites": [["La", "1a", 0, 0, 0], ["Y", "1b", 0, 0, 0.5], ["Y", "1c", 0.5, 0.5, 0], ["Y", "1d", 0.5, 0.5, 0.5], ["Ag", "4i", 0, 0.5, 0.2646]], "relaxed_in": "r²SCAN", "starting_structure": "a calculated one from the Alexandria database"}, "ground_state": {"method": "r²SCAN", "program": "dft", "energy_above_hull_meV_per_atom": 14, "magnetic_order": "none"}, "notes_on_the_results": {"notes": ["The plasma frequency is 4.20 eV in the ab plane and 4.32 along c, with a root mean square of 4.24. On their own k-mesh, these sums have 0.62 states per eV and atom at the Fermi level.", "The resistivity times λ is 15.2 × 10⁻¹⁶ Ω m² in the ab plane and 15.1 along c, with a harmonic mean of 15.2.", "The remaining notes are on the crystal's structure and ground state.", "Another structure of this formula, one built by analogy with a form of Y₃ScAg₄, in space group P4/mmm too but with its atoms arranged differently, lies 10 meV per atom below the crystal."]}, "run_times": {"this_property": ["r²SCAN single point with band energies, 2 runs (8 atoms, 216 k-points): 16 s (bands at 50 k-points) and 23 s (bands at 105 k-points) on 4 vCPUs.", "r²SCAN single point with band energies, 5 runs (8 atoms, 216 k-points): from 13 s (bands at 275 k-points) to 18 s (bands at 320 k-points) on 16 vCPUs (AMD EPYC), summing to 78 s.", "BoltzTraP2, band interpolation and Boltzmann transport, 4 runs (8 atoms, 7 bands): from 4 s (275 irreducible k-points) to 7 s (655 irreducible k-points) on 4 vCPUs (AMD EPYC), summing to 22 s.", "Together these used 25 vCPU-minutes."]}}